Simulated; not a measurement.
{"material": "amorphous Al₀.₆Ti₀.₄O₁.₇ on GaN", "family": "amorphous insulators on GaN and silicon carbide", "design": {"channel": "GaN", "host": "Al", "guest": "Ti", "share": 0.4, "nitrogen": 0}, "what": "one cell of amorphous Al₀.₆Ti₀.₄O₁.₇", "formula": "Al26Ti17O73", "method": "Quenched from the melt with the learned potential PET-MAD, which also gave the vibrations, and relaxed with its cell in r²SCAN (our DFT code). The gap with vibrations is from one snapshot, so its difference from the gap at rest is noisy. A gap is at Γ. It passes over one filled level for every 20 anions, and up to as many empty ones that are spread over fewer than ten atoms. The optical permittivity is from r²SCAN in VASP.", "check_against_measurements": {"summary": "Barriers for holes were compared with 18 photoemission values from three groups, mostly of simple oxides on GaN. A change of insulator within one group's values was 0.63 eV off, against 1.03 eV for predicting no change, but among the metal oxides alone it was hardly better than predicting no change. Barriers for electrons failed the same check (1.6 eV off, no better than no change), and oxynitrides, the interface's own dipole and the other properties are unchecked.", "properties": {"barrier for holes": {"bar": "missed, with an error in a change of 0.63 eV, where 0.5 was allowed and predicting no change gives 1.03", "least_change_taken_as_resolved": "0.65 eV"}}, "failed": {"barrier for electrons": "an error in a change of 1.63 eV, against a bar of 0.50 and 1.60 for predicting no change"}}, "known_limit": "Against 12 measured cases on GaN and SiC, ten of this method's conduction edges were within about 0.8 eV, as often high as low. MgO's was about 3 eV too low, and that of an oxide of Al and Ti 1.5 eV too high. So a change in the barrier for electrons between insulators was no better than predicting none.", "caveats": ["By our own rule, a cell is partly crystallised if its cations' strongest Bragg peak is over half a perfect crystal's. Glassy ones have 0.15 to 0.4 of it, and some lie between.", "The hybrid's gaps of these glasses can miss those of real films by about 2 eV either way. Silica's is 9.9 eV against a measured 8.9 (Afanas'ev and Stesmans, 2000), and MgO's barriers on GaN are 2.3 eV for holes and 0.1 for electrons, against a measured 1.2 and 2.8 (Supardan and colleagues, 2019)."], "quench_ps": 13.8, "partly_crystallised": false, "density_g_cm3": 3.105, "optical_permittivity_zz": 3.465, "gap_ev": {"r2scan": 3.792, "hse06": 5.082, "dielectric_dependent_pbe0": 6.249, "dielectric_dependent_pbe0_with_vibrations": 5.846}, "cations": {"Al": {"anions_around": 4.538, "median_bond_angstrom": 1.807}, "Ti": {"anions_around": 5.353, "median_bond_angstrom": 1.953}}, "largest_force_left_ev_angstrom": 0.048, "structure_from_learned_potential": {"lattice_angstrom": [[11.337, 0.0, 0.0], [0.0, 11.337, 0.0], [0.0, 0.0, 11.337]], "sites_fractional": [["O", 0.4053, 0.4881, 0.4822], ["O", 0.7359, 0.7007, 0.8016], ["O", 0.2439, 0.0727, 0.2264], ["O", 0.7912, 0.7511, 0.5004], ["Al", 0.7511, 0.027, 0.5837], ["Al", 0.1564, 0.3932, 0.2955], ["Al", 0.2013, 0.7437, 0.6742], ["Al", 0.6715, 0.5798, 0.8916], ["O", 0.5998, 0.0996, 0.5703], ["O", 0.4225, 0.0373, 0.8393], ["O", 0.8906, 0.8419, 0.0593], ["Al", 0.6873, 0.0898, 0.0633], ["O", 0.5398, 0.6676, 0.5991], ["O", 0.0727, 0.4544, 0.8322], ["Al", 0.2669, 0.8539, 0.925], ["Ti", 0.2047, 0.4571, 0.6986], ["Al", 0.1221, 0.5973, 0.9064], ["O", 0.3992, 0.6843, 0.3781], ["O", 0.2226, 0.2893, 0.7118], ["Al", 0.7864, 0.0093, 0.8619], ["O", 0.7194, 0.9802, 0.4254], ["Al", 0.1471, 0.059, 0.0974], ["O", 0.8713, 0.8615, 0.3181], ["Al", 0.0876, 0.5925, 0.1933], ["O", 0.6634, 0.7528, 0.2467], ["O", 0.0257, 0.4486, 0.2298], ["Al", 0.4386, 0.7624, 0.5159], ["O", 0.8545, 0.2765, 0.2823], ["O", 0.7597, 0.5726, 0.3451], ["O", 0.1979, 0.5439, 0.317], ["O", 0.1849, 0.6185, 0.7597], ["O", 0.0371, 0.9883, 0.1851], ["O", 0.0188, 0.2274, 0.5905], ["Al", 0.8937, 0.2124, 0.6851], ["O", 0.1781, 0.0852, 0.4883], ["O", 0.6833, 0.8879, 0.6484], ["O", 0.4603, 0.6474, 0.1416], ["O", 0.5973, 0.4433, 0.9754], ["O", 0.1007, 0.2722, 0.3705], ["Al", 0.7224, 0.4379, 0.6712], ["Ti", 0.4905, 0.747, 0.2633], ["Ti", 0.9752, 0.8157, 0.473], ["O", 0.1323, 0.5202, 0.0494], ["Ti", 0.9539, 0.2651, 0.4385], ["O", 0.833, 0.0948, 0.983], ["O", 0.9563, 0.0934, 0.3777], ["O", 0.7357, 0.6595, 0.0194], ["O", 0.881, 0.889, 0.8314], ["Ti", 0.7712, 0.6267, 0.1848], ["O", 0.6078, 0.4948, 0.7589], ["Ti", 0.2259, 0.3771, 0.0345], ["Al", 0.5371, 0.9855, 0.4821], ["Ti", 0.3995, 0.6608, 0.9964], ["O", 0.7728, 0.5685, 0.6079], ["O", 0.0834, 0.1921, 0.0569], ["O", 0.5571, 0.8327, 0.4236], ["O", 0.9254, 0.6512, 0.1903], ["O", 0.0899, 0.8864, 0.3907], ["Ti", 0.8571, 0.5698, 0.4648], ["Al", 0.2803, 0.583, 0.4466], ["O", 0.9868, 0.6742, 0.9079], ["Ti", 0.4779, 0.4408, 0.8686], ["O", 0.4622, 0.0544, 0.3644], ["Al", 0.7111, 0.2292, 0.2441], ["O", 0.8454, 0.3595, 0.7045], ["O", 0.7979, 0.4686, 0.8944], ["O", 0.4094, 0.8751, 0.2179], ["O", 0.2908, 0.708, 0.5549], ["Ti", 0.9817, 0.9334, 0.7039], ["O", 0.3484, 0.4823, 0.9693], ["O", 0.6779, 0.2477, 0.0888], ["O", 0.2695, 0.8551, 0.7643], ["Al", 0.6482, 0.2353, 0.5037], ["Al", 0.7353, 0.3817, 0.019], ["O", 0.6182, 0.2497, 0.3573], ["O", 0.1999, 0.9703, 0.9883], ["Al", 0.9275, 0.3955, 0.8393], ["O", 0.0763, 0.0505, 0.7229], ["O", 0.1851, 0.4927, 0.5524], ["O", 0.3777, 0.4788, 0.7173], ["O", 0.8937, 0.329, 0.0339], ["Al", 0.8349, 0.0175, 0.3208], ["Al", 0.7152, 0.8226, 0.3818], ["Ti", 0.6945, 0.7314, 0.6453], ["Al", 0.1579, 0.1568, 0.63], ["Al", 0.3641, 0.9678, 0.708], ["Al", 0.4974, 0.9728, 0.959], ["O", 0.4331, 0.9092, 0.5831], ["O", 0.9016, 0.9494, 0.566], ["O", 0.8014, 0.1928, 0.5368], ["Ti", 0.3431, 0.2001, 0.8087], ["Al", 0.9004, 0.382, 0.1816], ["O", 0.2391, 0.7042, 0.9584], ["O", 0.5105, 0.6285, 0.8929], ["Ti", 0.8568, 0.7499, 0.9328], ["O", 0.4192, 0.8382, 0.9696], ["O", 0.9581, 0.2384, 0.8334], ["O", 0.2548, 0.3494, 0.1813], ["O", 0.0611, 0.8056, 0.6335], ["O", 0.9127, 0.4171, 0.4672], ["Al", 0.9522, 0.1948, 0.9808], ["Ti", 0.4947, 0.4978, 0.6041], ["O", 0.2998, 0.1007, 0.6761], ["O", 0.1196, 0.7449, 0.1761], ["O", 0.2802, 0.2494, 0.9453], ["Ti", 0.116, 0.0484, 0.3555], ["O", 0.7689, 0.4644, 0.1501], ["O", 0.6517, 0.9878, 0.9373], ["Ti", 0.9907, 0.8328, 0.1859], ["Ti", 0.4066, 0.0325, 0.2243], ["O", 0.9935, 0.6625, 0.4422], ["O", 0.7434, 0.0726, 0.2098], ["O", 0.8103, 0.0818, 0.7276], ["O", 0.615, 0.3719, 0.5761], ["O", 0.4747, 0.2879, 0.8141], ["O", 0.5138, 0.0576, 0.0928]]}, "structure_after_r2scan": {"lattice_angstrom": [[10.987, -0.125, 0.041], [-0.125, 11.39, -0.055], [0.041, -0.055, 11.466]], "sites_fractional": [["O", 0.4032, 0.4823, 0.489], ["O", 0.737, 0.6981, 0.8028], ["O", 0.2487, 0.0829, 0.2242], ["O", 0.7947, 0.7505, 0.4981], ["Al", 0.7506, 0.0257, 0.587], ["Al", 0.1549, 0.3937, 0.2896], ["Al", 0.1971, 0.741, 0.6772], ["Al", 0.6691, 0.5739, 0.8886], ["O", 0.5958, 0.095, 0.5731], ["O", 0.4295, 0.0387, 0.8356], ["O", 0.8917, 0.8418, 0.0604], ["Al", 0.6909, 0.0843, 0.0664], ["O", 0.541, 0.664, 0.5998], ["O", 0.0817, 0.4446, 0.855], ["Al", 0.2686, 0.8574, 0.9226], ["Ti", 0.2011, 0.4552, 0.7034], ["Al", 0.123, 0.5972, 0.9135], ["O", 0.3961, 0.6754, 0.3811], ["O", 0.2243, 0.2872, 0.7135], ["Al", 0.7969, 0.0112, 0.8652], ["O", 0.7152, 0.9776, 0.4292], ["Al", 0.1549, 0.0675, 0.0949], ["O", 0.8696, 0.8644, 0.3166], ["Al", 0.085, 0.5969, 0.2013], ["O", 0.6604, 0.7501, 0.2461], ["O", 0.0181, 0.4526, 0.2372], ["Al", 0.4379, 0.7567, 0.5168], ["O", 0.8474, 0.2774, 0.2861], ["O", 0.7575, 0.5719, 0.345], ["O", 0.1985, 0.5414, 0.3211], ["O", 0.172, 0.6166, 0.7608], ["O", 0.0366, 0.9988, 0.1777], ["O", 0.0224, 0.2299, 0.589], ["Al", 0.8957, 0.2168, 0.6869], ["O", 0.1858, 0.0938, 0.4847], ["O", 0.686, 0.8838, 0.6497], ["O", 0.4545, 0.6426, 0.14], ["O", 0.5796, 0.4235, 0.9759], ["O", 0.1016, 0.2695, 0.3626], ["Al", 0.7276, 0.4392, 0.6695], ["Ti", 0.482, 0.7406, 0.2629], ["Ti", 0.9801, 0.8199, 0.4692], ["O", 0.1255, 0.5277, 0.0588], ["Ti", 0.951, 0.2674, 0.4405], ["O", 0.8433, 0.0927, 0.9896], ["O", 0.953, 0.0976, 0.3785], ["O", 0.732, 0.6553, 0.0185], ["O", 0.8896, 0.8908, 0.8331], ["Ti", 0.7639, 0.6252, 0.1833], ["O", 0.6099, 0.4895, 0.7603], ["Ti", 0.211, 0.3825, 0.026], ["Al", 0.5382, 0.9803, 0.4787], ["Ti", 0.3958, 0.6605, 0.995], ["O", 0.7794, 0.5711, 0.6081], ["O", 0.1063, 0.2028, 0.0384], ["O", 0.5543, 0.8268, 0.4217], ["O", 0.9218, 0.6542, 0.1903], ["O", 0.0912, 0.8991, 0.3843], ["Ti", 0.8596, 0.5729, 0.4612], ["Al", 0.2758, 0.5759, 0.4534], ["O", 0.9804, 0.6664, 0.9087], ["Ti", 0.4589, 0.4273, 0.8727], ["O", 0.4634, 0.0439, 0.3608], ["Al", 0.7015, 0.2233, 0.2488], ["O", 0.8541, 0.3661, 0.7082], ["O", 0.7926, 0.4619, 0.9034], ["O", 0.3985, 0.8662, 0.2163], ["O", 0.2875, 0.7015, 0.5591], ["Ti", 0.9827, 0.9366, 0.6997], ["O", 0.3273, 0.5018, 0.9618], ["O", 0.6752, 0.2409, 0.094], ["O", 0.2671, 0.8566, 0.764], ["Al", 0.643, 0.2325, 0.5086], ["Al", 0.7249, 0.3764, 0.0232], ["O", 0.6098, 0.2416, 0.3644], ["O", 0.2171, 0.9793, 0.9908], ["Al", 0.9263, 0.3944, 0.849], ["O", 0.0822, 0.0537, 0.7211], ["O", 0.1772, 0.4869, 0.5588], ["O", 0.3724, 0.4827, 0.7219], ["O", 0.8966, 0.3289, 0.0407], ["Al", 0.8311, 0.017, 0.323], ["Al", 0.7146, 0.8178, 0.3819], ["Ti", 0.698, 0.7283, 0.647], ["Al", 0.1643, 0.1598, 0.6276], ["Al", 0.368, 0.9681, 0.7053], ["Al", 0.4995, 0.9721, 0.9551], ["O", 0.4323, 0.9037, 0.5813], ["O", 0.9045, 0.954, 0.5625], ["O", 0.8005, 0.1948, 0.5423], ["Ti", 0.3574, 0.202, 0.7982], ["Al", 0.8911, 0.3838, 0.1868], ["O", 0.2316, 0.7125, 0.9586], ["O", 0.5095, 0.6188, 0.8947], ["Ti", 0.8547, 0.7502, 0.9338], ["O", 0.4245, 0.8358, 0.9621], ["O", 0.9549, 0.2392, 0.8365], ["O", 0.2487, 0.3561, 0.1687], ["O", 0.0602, 0.8078, 0.6285], ["O", 0.9119, 0.4186, 0.4678], ["Al", 0.9594, 0.2002, 0.9822], ["Ti", 0.4954, 0.4937, 0.6086], ["O", 0.3101, 0.1017, 0.6688], ["O", 0.1224, 0.7497, 0.1846], ["O", 0.3276, 0.2944, 0.9303], ["Ti", 0.1193, 0.0641, 0.3534], ["O", 0.7575, 0.4617, 0.1515], ["O", 0.6583, 0.9858, 0.9377], ["Ti", 0.9932, 0.8395, 0.1867], ["Ti", 0.4076, 0.0231, 0.2223], ["O", 0.9999, 0.6675, 0.4324], ["O", 0.7379, 0.0689, 0.2139], ["O", 0.8144, 0.0806, 0.7292], ["O", 0.6192, 0.3733, 0.5733], ["O", 0.4868, 0.2881, 0.773], ["O", 0.5155, 0.0503, 0.0917]]}, "run_times": ["r²SCAN and HSE06 on the channel's crystal in our DFT code (4 atoms): 11 s on 16 vCPUs (Intel Xeon).", "melt, quench and vibrations of the glass with PET-MAD, 6 runs (116 atoms): 2,642 to 3,675 s each on 4 vCPUs (AMD EPYC).", "r²SCAN relaxation of the glass in our DFT code, 6 runs (116 atoms): 158 to 396 s each on 16 vCPUs (AMD EPYC, Intel Xeon).", "levels of the glass in our DFT code, once with HSE06 and twice with dielectric-dependent PBE0, 6 runs (116 atoms): 231 to 496 s each on 16 vCPUs (AMD EPYC, Intel Xeon).", "melt and quench of the insulator on the channel with PET-MAD, 10 runs (293 atoms): 660 to 1,867 s each on 16 vCPUs (AMD EPYC, Intel Xeon).", "r²SCAN relaxation of the stack in our DFT code, 10 runs (383 atoms): 359 to 759 s each on 16 vCPUs (AMD EPYC, Intel Xeon)."]}